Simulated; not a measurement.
{"formula": "CuMnS2", "space_group": "Pmma", "property": "magnetic ground state among collinear orders", "method": {"name": "r²SCAN", "program": "dft", "known_error": "On metals of V to Ni other than oxides and halides in our tests, it told rightly whether a magnet has a net moment or is an antiferromagnet in 82 of 96, made strong magnets' net moments 14% too large on average, and gave moments to 13 of 22 that have no magnetic order. Its competing phases and elements may have used any of our builds. Put on one zero, their energies agreed within 0.13 meV per atom in nine of ten, but about one magnetic run in fifty ended in another state."}, "notes": ["The moments are spins alone, and a site's is that within a sphere whose radius is about 0.4 of its atom's shortest bond.", "A label such as S2 counts that element's sites, in the structure's order.", "The polarisation is averaged over about 0.1 eV.", "Moments that are too large can reverse the polarisation's sign, as they do in iron.", "Another structure of this formula, one from OQMD in space group I-42d, lies 27 meV per atom below the crystal.", "In our tests r²SCAN made most magnetic metals' net moments too large, a few by over half. A weak moment can be several times too large, and even a large one may not be real.", "Without a U, r²SCAN can turn an insulating sulfide or selenide with moments into a metal, as r²SCAN did GaV₄S₈ in our tests, though most such metals had no gap in HSE06 either."], "caution": "Some of these results are doubtful; see the notes after them.", "values": {"magnetic_order": "ferromagnetic", "kind_of_order_is_decided_in_this_method": false, "net_moment_μB_per_formula_unit": 4.01, "magnetisation_T": 0.67, "site_moments_μB": {"Cu": -0.14, "Mn": 3.9, "S2": -0.09}, "spin_polarisation_at_fermi_level_percent": 93, "list_of_orders": [{"order": "parallel spins", "energy_meV_per_magnetic_atom": 0}, {"order": "spins opposed in all of the Mn–Mn pairs at 3.06 Å, all at 3.63 Å, none at 4.75 Å and all at 6.25 Å", "energy_meV_per_magnetic_atom": 9.7}, {"order": "spins opposed in all of the Mn–Mn pairs at 3.06 Å, all at 3.63 Å, none at 4.75 Å and none at 6.25 Å", "energy_meV_per_magnetic_atom": 15.6}, {"order": "spins opposed in half of the Mn–Mn pairs at 3.06 Å, all at 3.63 Å, half at 4.75 Å and all at 6.25 Å", "energy_meV_per_magnetic_atom": 26}]}, "structure": {"cell": {"a": 6.129, "b": 3.623, "c": 6.255}, "sites": [["Cu", "2e", 0.25, 0, 0.4931], ["Mn", "2b", 0, 0.5, 0], ["S", "2e", 0.25, 0, 0.8409], ["S", "2f", 0.25, 0.5, 0.2936]], "relaxed_in": "r²SCAN", "starting_structure": "a calculated one from the Alexandria database"}, "ground_state": {"method": "r²SCAN", "program": "dft", "energy_above_hull_meV_per_atom": 41}, "notes_on_the_results": {"notes": ["By their coarse meshes of k-points, the list's energies can be several meV off.", "The magnetic order is undecided, since the lowest states are too close to rank with confidence. One of them has opposed spins and no net moment, and the values are for another.", "This is the lowest state found from 13 collinear starts. The list's distances and energies, per Mn, are from rougher runs with fewer k-points, on the structure relaxed from parallel spins. With the two compared states relaxed and with the full k-points, the best other state lies 1.8 meV per Mn higher. The list leaves out further states, from +27 up.", "It isn't a half-metal: the minority spin has a gap of 0.08 eV, but the Fermi level lies 0.17 eV below it."]}}